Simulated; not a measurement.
{"material": "amorphous SiO₂/largely crystalline HfO₂ with an oxide layer of 75% Ho and 25% Gd", "family": "dipole layers between amorphous silica and largely crystalline hafnia", "design": {"dopant": "Ho", "codopant": "Gd", "share": 25}, "added_cations_1e14_per_cm2": {"Gd": 1.81, "Ho": 5.44}, "method": "Learned potentials made this structure. NEP89 quenched the two films, and PET-MAD relaxed them, and then, with every mass set to 25 u, melted the middle of the stack at 5000 K, held it at 3200 K for 4.5 ps, cooled it to 1400 K in 9 ps and then to 100 K, and relaxed it. r²SCAN in VASP at 420 eV (PAW, Γ point, dipole correction) then relaxed it for up to 12 steps, towards 0.12 eV/Å. Atoms tagged 0 stayed where the potentials put them, and those tagged 2 moved as one body. A threshold shift is the vacuum step of a blank, which is the same stack with a layer of HfO₂, less this stack's. The learned potential is poor for open 4f shells, so it melted Y in place of Gd, and only the DFT relaxation tells the two apart. There Gd is trivalent, with its 4f electrons held in the core, so their levels are left out of the gap. The learned potential is poor for open 4f shells, so it melted Y in place of Ho, and only the DFT relaxation tells the two apart. There Ho is trivalent, with its 4f electrons held in the core, so their levels are left out of the gap. Our DFT code has no PAW file of Eu, Gd or Yb with 4f in the core, so VASP calculated these cells. The undoped ones are our DFT code's.", "check_against_measurements": "This method missed its check: for six elements, differences between mean shifts were 0.32 V off, where 0.25 was allowed and predicting no change gives 0.44. That supports a large change's direction, and not its size. The other quantities are unchecked. Measured with Gd alone, in other stacks: about −0.35 V from a cap of unknown dose, though +0.11 V without the gate's silicon overlayer (Caraveo-Frescas et al., Applied Physics Letters, 2012). No measured shift was compared for Ho.", "limits": "There is no silicon channel, gate metal or fixed charge, and the layer was put at the interface by hand. The potentials have no explicit long-range electrostatics. PET-MAD's energies favour large dipoles more than r²SCAN's do, so it probably exaggerates differences between layers. The slab's free faces can set its gap. The melt's height is fixed by an assumed volume for each oxide, which the added thickness mostly repeats.", "note": "This is one small glass. Its step scatters from glass to glass by 0.6 to 1.2 V, depending on the layer, so only the mean of many is a prediction. A state's shares are of its weight inside VASP's PAW spheres, and another division would give other shares.", "caution": "Some of these results are doubtful; see the notes after them.", "zero_of_the_shifts": "The blank only adds HfO₂ to HfO₂, which should shift nothing, yet its vacuum step lies 0.26 ± 0.05 V from that of the stack with no layer, for an unknown cause. So the zero of these shifts is unsure by about that much, and those from the blank were mostly more negative than the measured ones. This layer's mean shift is negative from the blank and positive from the stack with no layer, so the calculation doesn't show which way it moves a threshold.", "threshold_shift_of_all_cells_V": {"mean": -0.245, "standard_error": 0.076, "cells": 127, "mean_from_the_stack_with_no_layer": 0.015}, "r2SCAN": {"vacuum_step_hafnia_less_silica_eV": 0.313, "slab_gap_eV": 3.31, "highest_filled_state_shares": {"O": 0.93, "Si": 0.0, "Hf": 0.06, "Ho": 0.01, "Gd": 0.0}, "lowest_empty_state_shares": {"O": 0.59, "Si": 0.33, "Hf": 0.0, "Ho": 0.07, "Gd": 0.0}, "threshold_shift_V": -1.109, "largest_force_left_eV_per_angstrom": 0.248, "dopants": {"Gd": {"effective_coordination_number": 6.36, "oxygen_bond_angstrom": 2.312, "share_of_its_oxygens_on_Si": 0.79, "share_of_its_oxygens_on_Hf": 0.29}, "Ho": {"effective_coordination_number": 4.82, "oxygen_bond_angstrom": 2.219, "share_of_its_oxygens_on_Si": 0.72, "share_of_its_oxygens_on_Hf": 0.24}}, "Si_O_Si_bridges": 38, "oxygens_on_one_Si": 19, "O_O_bonds": 0}, "structure_from_the_learned_potentials": {"cell_angstrom": [10.5, 10.5, 29.0], "elements": "O Si O O Si O O O Si O O O Si Si O O Si O O Si Si Si O O O O O O O Si Si O O Si O Si Si O Si O O O O O O O Si O O Si O Si O Si O Si O O O Si O O O Si O O Si Si O O O O O O Hf O O Hf O Hf O Hf O O Hf O O O O O O Hf O O Hf Hf O O Hf O Hf O O O O O O Hf Hf Hf O Hf O Hf Hf O Hf O O O O Hf O O O Hf Hf O O Hf O O O Hf O O Hf O O O Hf O O O Ho Gd O O Ho O O O O Gd Ho Ho O O Ho Ho O O O O", "tags": "11101001111001111000000001101101110011010000100011111010011010010000101122212222121121212211212111112211211111222112112211221221122212111222122111111111111111111111", "positions_angstrom": [[2.751, 9.638, 13.763], [0.308, 1.559, 14.695], [6.072, 6.247, 9.052], [5.727, 4.44, 7.298], [1.041, 6.91, 12.11], [9.86, 3.636, 5.898], [4.069, 10.345, 7.637], [7.836, 8.051, 10.69], [5.552, 4.05, 12.589], [7.006, 3.895, 9.688], [3.863, 5.716, 15.08], [3.89, 1.062, 5.294], [5.192, 7.603, 6.082], [5.694, 1.572, 11.078], [1.147, 4.495, 9.866], [3.244, 5.762, 9.069], [1.617, 5.887, 9.28], [2.062, 2.992, 5.647], [9.553, 6.292, 6.056], [6.739, 4.906, 8.455], [4.602, 10.347, 6.091], [10.162, 10.208, 6.524], [0.714, 2.523, 7.834], [4.682, 3.587, 5.21], [3.867, 2.398, 7.553], [10.258, 2.86, 13.865], [2.392, 1.917, 12.094], [0.279, 1.008, 5.727], [8.878, 2.18, 9.122], [8.187, 8.362, 9.226], [3.622, 2.554, 5.933], [0.278, 0.253, 13.672], [5.418, 3.285, 14.002], [3.357, 5.604, 13.55], [6.201, 0.14, 6.259], [4.479, 6.776, 8.926], [1.289, 9.667, 13.064], [0.591, 1.506, 10.293], [4.22, 1.172, 8.579], [3.03, 0.943, 9.648], [7.399, 4.626, 5.322], [4.439, 8.884, 5.384], [8.222, 4.952, 7.769], [5.248, 6.187, 5.288], [5.543, 1.31, 9.458], [1.017, 6.368, 7.764], [5.783, 4.693, 5.705], [9.318, 7.638, 8.392], [1.844, 1.964, 15.001], [8.295, 6.163, 15.591], [1.818, 9.954, 11.464], [2.026, 0.958, 10.878], [6.977, 4.774, 12.353], [8.778, 4.847, 6.222], [5.002, 0.45, 12.006], [7.301, 9.563, 6.762], [8.658, 9.953, 5.983], [0.16, 5.638, 12.521], [1.27, 7.02, 10.475], [10.303, 7.266, 7.148], [7.298, 1.788, 11.24], [10.142, 0.188, 8.078], [4.367, 7.405, 7.452], [8.129, 2.912, 10.37], [7.586, 9.566, 8.364], [0.325, 8.695, 6.494], [10.347, 1.604, 8.845], [0.586, 2.57, 6.219], [9.211, 3.564, 11.344], [6.732, 8.081, 6.359], [5.022, 3.019, 11.457], [4.475, 7.836, 10.158], [8.719, 9.511, 21.776], [5.219, 6.789, 21.975], [1.72, 8.263, 23.361], [9.833, 6.273, 16.159], [3.461, 1.867, 23.784], [10.466, 0.426, 22.254], [5.212, 4.259, 21.778], [10.466, 5.675, 22.261], [3.514, 8.243, 19.788], [5.221, 8.262, 23.365], [3.418, 5.361, 20.082], [8.275, 6.676, 14.006], [6.967, 0.425, 22.262], [6.862, 8.278, 19.909], [6.965, 1.864, 23.79], [6.98, 2.94, 20.05], [10.469, 9.558, 23.728], [1.717, 6.788, 21.973], [8.532, 5.4, 18.275], [8.787, 3.999, 19.675], [1.716, 1.539, 21.969], [1.469, 2.85, 17.664], [8.713, 3.011, 23.366], [1.863, 9.562, 19.651], [3.502, 0.198, 20.193], [5.274, 8.205, 17.909], [7.033, 1.612, 18.55], [6.815, 5.512, 20.113], [1.714, 3.01, 23.362], [6.972, 9.558, 23.738], [1.184, 7.86, 18.816], [0.078, 2.826, 19.789], [3.469, 7.118, 23.784], [5.231, 0.552, 18.264], [3.808, 3.058, 16.178], [5.222, 4.137, 19.58], [10.418, 1.459, 18.109], [3.348, 6.89, 18.332], [10.466, 1.864, 23.786], [3.467, 5.675, 22.26], [8.718, 6.789, 21.974], [3.527, 1.532, 17.559], [1.781, 3.988, 19.489], [8.716, 1.542, 21.972], [10.347, 6.487, 18.164], [8.898, 7.878, 18.487], [3.471, 9.561, 23.736], [10.47, 7.116, 23.789], [1.867, 0.346, 18.062], [8.586, 9.453, 19.668], [5.224, 9.509, 21.78], [5.217, 1.538, 21.976], [2.935, 7.774, 16.668], [8.72, 8.262, 23.362], [6.966, 5.674, 22.263], [0.005, 5.407, 19.985], [4.158, 0.373, 15.871], [3.466, 0.425, 22.259], [6.957, 4.307, 23.739], [1.723, 9.51, 21.775], [5.093, 5.606, 18.063], [5.213, 3.013, 23.364], [6.965, 0.247, 20.154], [10.465, 10.452, 19.992], [5.168, 9.483, 19.611], [8.708, 4.261, 21.781], [6.971, 7.115, 23.79], [1.714, 4.26, 21.779], [6.935, 6.836, 18.498], [10.459, 4.307, 23.735], [3.462, 4.31, 23.736], [5.874, 3.113, 17.787], [1.988, 4.105, 15.884], [5.636, 4.432, 16.062], [3.557, 2.91, 19.231], [7.825, 4.586, 15.363], [4.49, 8.704, 15.714], [8.733, 2.698, 18.108], [0.481, 8.283, 12.782], [2.583, 6.86, 12.787], [4.65, 5.432, 12.54], [0.946, 3.601, 11.794], [6.805, 7.029, 12.481], [3.756, 1.61, 14.113], [2.377, 4.323, 13.534], [1.779, 5.399, 17.886], [8.877, 4.47, 13.389], [4.022, 8.927, 11.966], [10.118, 1.288, 16.107], [5.355, 8.192, 13.495], [7.042, 6.814, 16.391], [8.576, 0.223, 18.15]]}, "structure_after_r2SCAN": {"cell_angstrom": [10.5, 10.5, 29.0], "elements": "O Si O O Si O O O Si O O O Si Si O O Si O O Si Si Si O O O O O O O Si Si O O Si O Si Si O Si O O O O O O O Si O O Si O Si O Si O Si O O O Si O O O Si O O Si Si O O O O O O Hf O O Hf O Hf O Hf O O Hf O O O O O O Hf O O Hf Hf O O Hf O Hf O O O O O O Hf Hf Hf O Hf O Hf Hf O Hf O O O O Hf O O O Hf Hf O O Hf O O O Hf O O Hf O O O Hf O O O Ho Gd O O Ho O O O O Gd Ho Ho O O Ho Ho O O O O", "tags": "11101001111001111000000001101101110011010000100011111010011010010000101122212222121121212211212111112211211111222112112211221221122212111222122111111111111111111111", "positions_angstrom": [[2.607, 9.607, 13.666], [0.111, 1.676, 14.499], [6.062, 6.228, 9.069], [5.727, 4.44, 7.298], [0.908, 6.986, 11.981], [9.86, 3.636, 5.898], [4.069, 10.345, 7.637], [7.852, 8.098, 10.687], [5.421, 4.109, 12.389], [6.942, 3.812, 9.601], [3.735, 5.909, 14.849], [3.89, 1.062, 5.294], [5.192, 7.603, 6.082], [5.664, 1.569, 11.041], [1.129, 4.499, 9.789], [3.233, 5.788, 9.081], [1.602, 5.902, 9.251], [2.062, 2.992, 5.647], [9.553, 6.292, 6.056], [6.739, 4.906, 8.455], [4.602, 10.347, 6.091], [10.162, 10.208, 6.524], [0.714, 2.523, 7.834], [4.682, 3.587, 5.21], [3.867, 2.398, 7.553], [10.068, 2.963, 13.643], [2.381, 1.942, 12.05], [0.279, 1.008, 5.727], [8.852, 2.132, 9.082], [8.224, 8.398, 9.233], [3.622, 2.554, 5.933], [0.169, 0.344, 13.5], [5.259, 3.386, 13.815], [3.245, 5.715, 13.34], [6.201, 0.14, 6.259], [4.479, 6.776, 8.926], [1.159, 9.709, 12.967], [0.566, 1.538, 10.285], [4.22, 1.172, 8.579], [3.009, 0.958, 9.617], [7.399, 4.626, 5.322], [4.439, 8.884, 5.384], [8.222, 4.952, 7.769], [5.248, 6.187, 5.288], [5.557, 1.244, 9.427], [1.017, 6.368, 7.764], [5.783, 4.693, 5.705], [9.318, 7.638, 8.392], [1.629, 2.121, 14.816], [8.07, 6.377, 15.295], [1.745, 9.986, 11.374], [2.004, 0.991, 10.844], [6.845, 4.83, 12.152], [8.778, 4.847, 6.222], [4.928, 0.486, 11.966], [7.301, 9.563, 6.762], [8.658, 9.953, 5.983], [0.045, 5.713, 12.405], [1.158, 7.072, 10.352], [10.303, 7.266, 7.148], [7.267, 1.787, 11.223], [10.142, 0.188, 8.078], [4.367, 7.405, 7.452], [8.081, 2.882, 10.306], [7.586, 9.566, 8.364], [0.325, 8.695, 6.494], [10.347, 1.604, 8.845], [0.586, 2.57, 6.219], [9.128, 3.66, 11.205], [6.732, 8.081, 6.359], [4.96, 3.032, 11.269], [4.515, 7.847, 10.151], [8.405, 9.78, 21.393], [4.905, 7.057, 21.592], [1.406, 8.531, 22.978], [9.594, 6.561, 15.848], [3.147, 2.135, 23.401], [10.152, 0.695, 21.871], [4.898, 4.528, 21.395], [10.152, 5.944, 21.878], [3.221, 8.517, 19.427], [4.907, 8.53, 22.982], [3.096, 5.625, 19.73], [8.049, 6.82, 13.691], [6.653, 0.693, 21.879], [6.556, 8.533, 19.539], [6.651, 2.133, 23.407], [6.689, 3.184, 19.746], [10.155, 9.826, 23.345], [1.403, 7.056, 21.59], [8.243, 5.642, 17.913], [8.477, 4.253, 19.324], [1.402, 1.807, 21.586], [1.186, 3.036, 17.39], [8.399, 3.28, 22.982], [1.551, 9.774, 19.307], [3.172, 0.471, 19.777], [4.979, 8.452, 17.561], [6.745, 1.863, 18.25], [6.534, 5.76, 19.747], [1.4, 3.279, 22.979], [6.658, 9.826, 23.355], [0.904, 8.056, 18.508], [-0.237, 3.076, 19.471], [3.155, 7.387, 23.401], [4.956, 0.839, 17.97], [3.571, 3.21, 15.963], [4.933, 4.387, 19.253], [10.097, 1.676, 17.848], [3.043, 7.103, 18.037], [10.152, 2.132, 23.403], [3.153, 5.944, 21.876], [8.404, 7.057, 21.591], [3.174, 1.7, 17.362], [1.466, 4.227, 19.183], [8.402, 1.81, 21.589], [10.067, 6.736, 17.84], [8.616, 8.106, 18.176], [3.157, 9.829, 23.353], [10.156, 7.384, 23.406], [1.512, 0.53, 17.719], [8.27, 9.693, 19.316], [4.91, 9.778, 21.396], [4.903, 1.806, 21.593], [2.61, 7.915, 16.353], [8.406, 8.53, 22.979], [6.652, 5.942, 21.88], [-0.303, 5.65, 19.632], [3.826, 0.507, 15.71], [3.152, 0.693, 21.876], [6.643, 4.575, 23.356], [1.409, 9.778, 21.392], [4.801, 5.862, 17.759], [4.899, 3.281, 22.981], [6.666, 0.485, 19.806], [10.151, 10.703, 19.622], [4.874, 9.736, 19.248], [8.394, 4.53, 21.398], [6.657, 7.383, 23.407], [1.4, 4.528, 21.396], [6.652, 7.085, 18.163], [10.145, 4.575, 23.352], [3.148, 4.578, 23.353], [5.631, 3.405, 17.527], [1.785, 4.266, 15.676], [5.461, 4.677, 15.797], [3.261, 3.178, 18.93], [7.671, 4.775, 15.103], [4.168, 8.852, 15.433], [8.44, 2.932, 17.788], [0.33, 8.353, 12.638], [2.466, 6.956, 12.582], [4.503, 5.479, 12.297], [0.857, 3.622, 11.737], [6.561, 7.074, 12.215], [3.603, 1.814, 14.055], [2.28, 4.42, 13.368], [1.479, 5.594, 17.561], [8.739, 4.62, 13.198], [3.907, 9.026, 11.856], [9.83, 1.427, 15.854], [5.166, 8.219, 13.307], [6.776, 6.993, 16.062], [8.254, 0.462, 17.822]]}, "notes_on_the_results": {"known_limit": "Where our DFT code holds a lanthanide's 4f shell in the core, it uses pslibrary's PAW files with an added f projector. That projector was set by agreement with VASP, so a repeat in VASP isn't wholly independent. "}, "run_times": ["melt and quench of 2 cells with the learned potential PET-MAD, 64 runs (164 atoms): 2,476 to 5,236 s each on 4 vCPUs (AMD EPYC, Intel Xeon).", "r²SCAN relaxation in VASP, 128 runs (164 atoms): 1,748 to 6,874 s each on 16 vCPUs (AMD EPYC, Intel Xeon).", "HSE06 single point in VASP, 4 runs (164 atoms): 1,313 to 2,103 s each on 16 vCPUs (AMD EPYC, Intel Xeon)."]}